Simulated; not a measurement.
{"formula": "Na2SmTbSe4", "space_group": "P2/m", "property": "band gap", "method": {"name": "HSE06, without phonons or spin–orbit coupling", "program": "our DFT code", "known_error": "In our tests on six semiconductors with 4f electrons in the core, HSE06's gap was narrower than the measured one, mostly an edge of absorption, by 0.35 eV on average and by up to 0.6."}, "notes": ["Real 4f levels can lie within the gap, and absorb light below it.", "Coordinates of k are in the reciprocal axes of the conventional cell.", "The remaining notes are on the crystal's structure and ground state.", "Sm and Tb are calculated as trivalent, with their 4f electrons held in the core, so those moments and levels are left out. Their PAW files are pslibrary's, regenerated with an added f projector that was set by agreement with VASP.", "Sm's empty 4f level may really lie below the conduction band, and narrow the gap."], "values": {"band_gap_eV": 2.55, "gap_type": "direct", "valence_top_at": "Γ", "conduction_bottom_at": "Γ", "least_direct_gap_eV": 2.55}, "structure": {"cell": {"a": 7.199, "b": 4.156, "c": 7.276, "beta": 109.25}, "sites": [["Na", "1a", 0, 0, 0], ["Na", "1e", 0.5, 0.5, 0], ["Sm", "1f", 0, 0.5, 0.5], ["Tb", "1g", 0.5, 0, 0.5], ["Se", "2m", 0.2491, 0, 0.7366], ["Se", "2n", 0.2587, 0.5, 0.2653]], "relaxed_in": "r²SCAN+rVV10", "starting_structure": "a calculated one from the Alexandria database"}, "ground_state": {"method": "r²SCAN+rVV10", "program": "our DFT code", "energy_above_hull_meV_per_atom": 1, "band_gap_eV": 2.1, "magnetic_order_without_4f_moments": "none"}, "notes_on_the_results": {"notes": ["The conduction bands are as low at the zone-boundary point k = (0.5, 0.5, −0.5), to within 0.01 eV."]}, "run_times": {"this_property": ["Our DFT code, HSE06 single point with band energies (8 atoms, 48 k-points, bands at 3 k-points): 56 s on 16 vCPUs (Intel Xeon)."]}}